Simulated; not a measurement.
{"formula": "Ba2Pd6PtSb", "space_group": "C2/m", "property": "plasma frequency and Fermi velocity", "method": {"name": "r²SCAN", "program": "The DFT code and BoltzTraP2 26.3.1", "known_error": "In our tests on 28 metals, its plasma frequencies missed the measured ones by 13% in the median and were mostly too high, most of all in the magnets Fe and FeSn, at 1.7 and 2.6 times the measured."}, "notes": ["BoltzTraP2 interpolated the bands from 694 irreducible k-points. The sums over the Fermi surface are at 300 K, without spin–orbit coupling. The plasma frequency is Drude's, unscreened. All electrons are taken to have one mean free path λ, which isn't calculated. Correlations that make electrons heavier are left out."], "structure": {"cell": {"a": 12.628, "b": 5.521, "c": 8.952, "beta": 133}, "sites": [["Ba", "4i", 0.2708, 0, 0.8135], ["Pd", "4i", 0.2481, 0, 0.3986], ["Pd", "8j", 0.0152, 0.2441, 0.2726], ["Pt", "2a", 0, 0, 0], ["Sb", "2d", 0, 0.5, 0.5]], "relaxed_in": "r²SCAN", "starting_structure": "a calculated one from the Alexandria database"}, "values": {"plasma_frequency_eV": 2.67, "rms_fermi_velocity_1e5_m_per_s": 3.95, "resistivity_times_mean_free_path_1e-16_ohm_m2": 28.8, "lowest_plasma_frequency_eV": 2.46, "highest_plasma_frequency_eV": 2.83, "resistivity_times_mean_free_path_along_best_axis_1e-16_ohm_m2": 25.7, "resistivity_times_mean_free_path_along_worst_axis_1e-16_ohm_m2": 32.0}, "ground_state": {"method": "r²SCAN", "program": "dft", "energy_above_hull_meV_per_atom": 51, "magnetic_order": "none"}, "notes_on_the_results": {"notes": ["The plasma frequency is 2.83 eV at 7° from c, 2.71 along b and 2.46 at 7° from the normal to the bc plane, with a root mean square of 2.67. On their own k-mesh, these sums have 0.40 states per eV and atom at the Fermi level.", "The resistivity times λ is 25.7 × 10⁻¹⁶ Ω m² at 2° from c, 29.5 along b and 32.0 at 2° from the normal to the bc plane, with a harmonic mean of 28.8."]}, "run_times": {"this_property": ["r²SCAN single point with band energies, 5 runs (10 atoms, 240 k-points): from 16 s (bands at 94 k-points) to 34 s (bands at 320 k-points) on 16 vCPUs (AMD EPYC), summing to 2.2 min.", "BoltzTraP2, band interpolation and Boltzmann transport, 3 runs (10 atoms, 4 bands): from 3 s (94 irreducible k-points) to 5 s (694 irreducible k-points) on 4 vCPUs (AMD EPYC), summing to 11 s.", "Together these used 36 vCPU-minutes."]}}